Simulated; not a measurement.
{"formula": "CdZnO2", "space_group": "P2_1", "property": "band gap", "method": {"name": "HSE06, without phonons or spin–orbit coupling, but for the values that name the coupling", "program": "dft", "known_error": "In our tests on 31 oxides and halides of Zn, Cd, Ga, In, Ge, Sn or Sb, HSE06's gap was nearly always narrower than the measured one, by 0.55 eV on average."}, "notes": ["Coordinates of k are in the reciprocal axes of the conventional cell."], "caution": "The crystal's structure or ground state is in some doubt; see the notes after the results.", "structure": {"cell": {"a": 3.071, "b": 5.364, "c": 6.122, "beta": 96.92}, "sites": [["Cd", "2a", 0.0382, 0, 0.1223], ["Zn", "2a", 0.3167, 0.9695, 0.5982], ["O", "2a", 0.2306, 0.3342, 0.5809], ["O", "2a", 0.459, 0.8204, 0.8863]], "relaxed_in": "r²SCAN", "starting_structure": "a calculated one from the Alexandria database"}, "values": {"band_gap_eV": 1.4, "gap_type": "direct", "valence_top_at": "Γ", "conduction_bottom_at": "Γ", "least_direct_gap_eV": 1.4, "band_gap_with_spin_orbit_eV": 1.39}, "ground_state": {"method": "r²SCAN", "program": "dft", "energy_above_hull_meV_per_atom": 94, "band_gap_eV": 0.48, "magnetic_order": "none"}, "notes_on_the_results": {"notes": ["The valence bands are as high at the zone-boundary point k = (0, 0, 0.5), to within 0.01 eV.", "The gap with spin–orbit coupling is HSE06's, less the 0.01 eV that the coupling takes from the gap in r²SCAN on this structure.", "The remaining notes are on the crystal's structure and ground state.", "Another structure of this formula, one from Alexandria in space group Pna2_1, lies 53 meV per atom below the crystal."]}, "run_times": {"this_property": ["HSE06 single point with band energies (8 atoms, 144 k-points, bands at 4 k-points): 18 s on 16 vCPUs (AMD EPYC).", "r²SCAN+SOC single point with band energies (8 atoms, 160 k-points, with a search for the band edges over many further k-points): 34 s on 16 vCPUs (Intel Xeon).", "Together these used 14 vCPU-minutes.", "Of these, the runs added for a study of the band edges with spin–orbit coupling (methods run: r²SCAN+SOC) used 9.1 vCPU-minutes.", "A calculation may also rest on runs that weren't added for it."]}}